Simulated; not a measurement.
{"formula": "Ba4Zn2Si21", "space_group": "Ama2", "property": "orbital make-up of the electronic states", "method": {"name": "r²SCAN, with Löwdin's projections of the states", "program": "our DFT code", "known_error": "In our tests on 61 crystals, our DFT code and VASP agreed within 0.05 eV on a centre and 1 point on a share nine times in ten, but another choice of orbitals often changes a share by 10 to 60% of itself, and typically moves a centre by 0.1 eV, or by 0.3 for an early metal's d and 0.7 for a metal's p."}, "notes": ["Our DFT code projects the states on free atoms' orbitals, made orthogonal by Löwdin's method, and our own script averages over energy, so counts and shares are approximate.", "A shell's centre is the mean energy of the middle 80% of its filled states, over all its element's atoms, and its marks are the means around their 10% and 90% points. Its count includes its share of the bonds, so a formally empty shell has one too.", "In our tests against measurement (in arXiv:1505.05245 and arXiv:2007.11150), r²SCAN put the d states of Zn and Cd 1.6 to 3.2 eV too high.", "Energies are from the Fermi level, and states are counted down to −17 eV. A shell may have gaps between its marks, so its centre is a mean and needn't be a level. Weight in a distant band can pull a mark far out, and the centre too.", "Densities of states are of both spins, and are converged to about 5%, except beside narrow peaks and in dips. Those at the Fermi level are averaged over about 0.1 eV, so beside a steep edge they take in its tail.", "The rest of the states lies in shells that aren't named, such as most elements' outer s, or in no orbital, as between the atoms. Most metals' empty p shells aren't projected on, so their neighbours' counts and shares take in part of that weight.", "The empty d shell of Ba is projected on for the shares, and not for the counts.", "The d shell of Ba is wide enough to take in part of the neighbours' states, so its weight at the Fermi level can be too high.", "These states are calculated without spin–orbit coupling, which would split Ba 5p."], "values": {"filled_shells": {"Ba 5p": {"electrons_per_atom": 6.0, "centre_eV": -14.68, "lower_mark_eV": -14.9, "upper_mark_eV": -13.2}, "Zn 3d": {"electrons_per_atom": 9.9, "centre_eV": -8.02, "lower_mark_eV": -8.3, "upper_mark_eV": -7.7}, "Si 3p": {"electrons_per_atom": 3.0, "centre_eV": -4.41, "lower_mark_eV": -9.3, "upper_mark_eV": -1.8}}, "states_at_the_fermi_level_per_eV_per_atom": 0.46, "mean_states_per_eV_per_atom_in_ranges_from_the_fermi_level": {"−1.5 to 0 eV": 0.14, "−0.3 to 0 eV": 0.26, "0 to 0.3 eV": 0.49, "0 to 1.5 eV": 0.54}, "shares_at_the_fermi_level_percent": {"Si 3p": 58, "Ba 5d": 23, "the rest": 19}, "states_at_the_fermi_level_per_eV_per_atom_of_its_element": {"Ba 5d": 0.71, "Zn 3d": 0.01, "Si 3p": 0.34}}, "structure": {"cell": {"a": 10.367, "b": 14.719, "c": 14.732}, "sites": [["Ba", "4a", 0, 0, 0], ["Ba", "4b", 0.25, 0.1176, 0.3648], ["Ba", "4b", 0.25, 0.25, 0.7406], ["Ba", "4b", 0.25, 0.3742, 0.1093], ["Zn", "4a", 0, 0, 0.4903], ["Zn", "4b", 0.25, 0.125, 0.1165], ["Si", "4b", 0.25, 0.0358, 0.835], ["Si", "4b", 0.25, 0.1535, 0.9526], ["Si", "4b", 0.25, 0.342, 0.5278], ["Si", "4b", 0.25, 0.3735, 0.3666], ["Si", "4b", 0.25, 0.4614, 0.6479], ["Si", "8c", 0.0569, 0.3105, 0.3004], ["Si", "8c", 0.0563, 0.192, 0.182], ["Si", "8c", 0.0648, 0.2492, 0.556], ["Si", "8c", 0.0657, 0.064, 0.7408], ["Si", "8c", 0.0654, 0.2478, 0.9263], ["Si", "8c", 0.0653, 0.4341, 0.7408], ["Si", "8c", 0.1328, 0.097, 0.5888], ["Si", "8c", 0.1319, 0.4001, 0.8927]], "relaxed_in": "r²SCAN", "starting_structure": "a guess, made by putting other elements into another crystal's structure, and relaxing or resizing it with learned potentials"}, "ground_state": {"method": "r²SCAN", "program": "our DFT code", "energy_above_hull_meV_per_atom": 5, "magnetic_order": "none"}, "notes_on_the_results": {"notes": ["Within 1.5 eV of the Fermi level the density of states, per eV and atom and averaged over about 0.1 eV, is highest (0.67) at +1.40 eV. Unaveraged, it is under 0.002, as in a gap or a very light band, from about −1.23 to −0.88 eV.", "The remaining notes are on the crystal's structure and ground state.", "The ground state's Fermi level lies about 0.9 eV above a gap of about 0.3 eV, with 8 electrons between them for every 54 atoms."]}, "run_times": {"this_property": ["Our DFT code, r²SCAN single point with density of states, 2 runs (54 atoms, 4×4×4 k-mesh, 7×7×7 k-mesh for the density of states): 6.3 to 20 min each on 16 vCPUs.", "Of these, the runs added for the analysis of the shells (methods run: r²SCAN) used 5.4 vCPU-hours.", "Of these, the runs added for the analysis of the Fermi level (methods run: r²SCAN) used 1.7 vCPU-hours.", "A calculation may also rest on runs that weren't added for it."]}}